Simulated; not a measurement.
{"formula": "Y5AgSe8", "space_group": "F-43m", "property": "dielectric response", "method": {"name": "r²SCAN perturbation theory for the field, and r²SCAN+rVV10 finite displacements for the vibrations, at 0 K", "program": "dft", "known_error": "In our tests against measurements, in r²SCAN, electronic permittivities over 5, in transition metals' compounds, were typically 16% too high (12 crystals), and static ones under 20 in those compounds were 13% off (10, mostly measured at room temperature)."}, "notes": ["The indices and the reflectance, at normal incidence, hold well below the gap and above the vibrations, and the polarisability is by Clausius and Mossotti's relation.", "Tensors have x along a and y in the plane of a and b, and a Born tensor is that of the atom at its site's listed position, with a row for each direction of the field. An element's sites are numbered in the structure's order.", "The listed frequencies are harmonic, at Γ and transverse, with each degenerate set given once. Stability away from Γ wasn't calculated.", "The static permittivity is for a cell that keeps its shape, so it leaves out any part from a piezoelectric strain.", "The remaining notes are on the crystal's structure and ground state.", "r²SCAN+rVV10 puts Cu's and Ag's filled d levels too high, so such a compound's gap is typically 0.6 to 1.1 eV too narrow, and can close."], "structure": {"cell": {"a": 11.756}, "sites": [["Ag", "4a", 0, 0, 0], ["Y", "4c", 0.25, 0.25, 0.25], ["Y", "16e", 0.6296, 0.6296, 0.6296], ["Se", "16e", 0.3836, 0.3836, 0.3836], ["Se", "16e", 0.8691, 0.8691, 0.8691]], "relaxed_in": "r²SCAN+rVV10", "starting_structure": "a calculated one from the Alexandria database"}, "values": {"static_permittivity": 11.9, "electronic_permittivity": 6.04, "ionic_permittivity": 5.89, "refractive_index": 2.46, "principal_refractive_indices": [2.457, 2.457, 2.457], "birefringence": 0.0, "reflectance_below_the_gap": 0.178, "electronic_polarisability_Å3_per_formula_unit": 60.8, "static_permittivity_tensor": [[11.9, 0, 0], [0, 11.9, 0], [0, 0, 11.9]], "electronic_permittivity_tensor": [[6.04, 0, 0], [0, 6.04, 0], [0, 0, 6.04]], "born_charges_e": [{"site": "Ag", "mean": 1.34}, {"site": "Y1", "mean": 3.48}, {"site": "Y2", "mean": 3.58, "tensor": [[3.58, 0.47, 0.47], [0.47, 3.58, 0.47], [0.47, 0.47, 3.58]]}, {"site": "Se1", "mean": -2.47, "tensor": [[-2.47, -0.33, -0.33], [-0.33, -2.47, -0.33], [-0.33, -0.33, -2.47]]}, {"site": "Se2", "mean": -2.32, "tensor": [[-2.32, 0.02, 0.02], [0.02, -2.32, 0.02], [0.02, 0.02, -2.32]]}], "infrared_active_frequencies_cm-1": [61, 80, 138, 157, 163, 215, 218], "permittivity_that_each_adds": [0.53, 0.0, 0.18, 2.2, 1.74, 1.2, 0.03], "other_optical_frequencies_cm-1": [46, 88, 117, 122, 156, 167, 171, 208, 234], "highest_polar_longitudinal_frequency_cm-1": 252}, "ground_state": {"method": "r²SCAN+rVV10", "program": "dft", "energy_above_hull_meV_per_atom": 64, "magnetic_order": "none"}, "notes_on_the_results": {"notes": ["Of the 5.89 that the ions add to the mean permittivity, 2.20 comes from the vibration at 157 cm⁻¹ (kinetic energy 52% Se and 44% Y), 1.74 from that at 163 cm⁻¹ (65% Se and 34% Y) and 1.20 from that at 215 cm⁻¹ (50% Se and 50% Y). The lowest vibration that adds 0.1 or more is at 61 cm⁻¹ (54% Ag, 30% Se and 16% Y), and adds 0.53. The polar vibrations' mean frequency, weighted by what each adds and taken over inverse squares, is 133 cm⁻¹.", "The lowest optical vibration's kinetic energy is 53% Se and 47% Y, and the highest one's 69% Y and 31% Se.", "The remaining notes are on the crystal's structure and ground state.", "Another structure of this formula, one built by analogy in space group I-4, lies 25 meV per atom below the crystal."]}, "run_times": {"this_property": ["r²SCAN+rVV10 finite-difference Γ-point phonons with their ground state (14 atoms, 4×4×4 k-mesh): 32 s on 16 vCPUs (AMD EPYC).", "r²SCAN DFPT permittivity and Born charges with their ground state (14 atoms, 4×4×4 k-mesh, further k-points of its own for the field's response): 17 s on 16 vCPUs (AMD EPYC).", "Together these used 13 vCPU-minutes."]}}